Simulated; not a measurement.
{"formula": "K4(H2P2O7)2·H2O", "space_group": "C2/c", "property": "point defect", "of": {"defect": "S on O's site", "site": ["O", "8f", 0.148, 0.2394, 0.0389]}, "method": {"name": "r²SCAN supercell at one k-point, searched from several starting structures in PBEsol, corrected for its size, and set against HSE06's band edges", "program": "VASP 6.6.1, with our DFT code for the band edges and the permittivity, and pydefect 0.10.1 for the correction"}, "notes": ["An electron that might trap itself beside it wasn't sought. Only the nearest neighbours are listed, so longer bonds may be left out.", "The remaining notes are on the crystal's structure and ground state.", "The gap in r²SCAN is typically 20 to 30% too narrow, by our tests."], "caution": "Some of these results are doubtful; see the notes after them.", "values": {"stable_charges": null, "transition_levels": null, "formation_energy_with_fermi_level_at_valence_band_top_eV": null, "formation_energy_with_fermi_level_in_mid_gap_eV": null}, "structure": {"cell": {"a": 18.031, "b": 6.925, "c": 14.262, "beta": 121.07}, "sites": [["K", "8f", 0.0164, 0.2233, 0.3961], ["K", "8f", 0.2232, 0.4079, 0.3711], ["H", "8f", 0.0494, 0.4122, 0.7868], ["H", "8f", 0.0911, 0.2983, 0.65], ["H", "8f", 0.1461, 0.2398, 0.9665], ["P", "8f", 0.1409, 0.0937, 0.7846], ["P", "8f", 0.1697, 0.4456, 0.0939], ["O", "4e", 0, 0.5009, 0.25], ["O", "8f", 0.0828, 0.1565, 0.6608], ["O", "8f", 0.1112, 0.4856, 0.1377], ["O", "8f", 0.1142, 0.1009, 0.3003], ["O", "8f", 0.148, 0.2394, 0.0389], ["O", "8f", 0.1444, 0.2548, 0.8581], ["O", "8f", 0.1751, 0.4044, 0.5224], ["O", "8f", 0.2354, 0.0826, 0.7962]], "relaxed_in": "r²SCAN", "starting_structure": "a calculated one from the Materials Project"}, "ground_state": {"method": "r²SCAN", "program": "our DFT code", "energy_above_hull_meV_per_atom": 14, "magnetic_order": "none"}, "notes_on_the_results": {"notes": ["Charges from +2 to −2 were calculated, in a supercell of 116 atoms whose images lie 9.7 Å apart. There, at one mean-value k-point, away from Γ, VASP relaxed 18 defect structures with PBEsol, and then, with r²SCAN, the best at each charge that the defect held. A relaxation stops, often at its first step in the second functional, once it is predicted to gain under 4 meV more in the first or 8 meV in the second, and that gain is counted. One that runs out of steps may have up to 50 meV left. The size correction (after Kumagai and Oba) uses a static permittivity of 5.0 to 5.6 by axis. Of three sites it is on the one that is lowest at a charge of 0, by 0.17 and 0.20 eV in PBEsol. Its other charges were started only there, and on another site its levels may differ. Of the eight sites that O has, only three were calculated.", "The band edges are HSE06's, by our DFT code, 7.1 eV apart. Aligned by the mean electrostatic potential, HSE06's valence-band top lies 0.83 eV below r²SCAN's, and its conduction-band bottom 0.28 eV above r²SCAN's, whose gap is 6.01 eV with the supercell's settings. Unless it is said below, a deep level stays put while those edges move, so its depth changes by that edge's shift.", "The defect's levels aren't settled, since at a charge of +1 a run didn't finish or didn't settle.", "The study goes on without counting those runs of the defect, so none of the numbers below is settled. As the Fermi level rises through the gap, the defect's charge goes from +1 to 0, then −2. (+1/0) lies 1.49 eV above the valence-band top and 5.62 eV below the conduction-band bottom. (0/−2) lies 5.60 eV above the valence-band top and 1.51 eV below the conduction-band bottom. It takes more than one electron at once (negative U), and there the charge −1 lies 1.03 eV higher.", "At a charge of 0, it has 1 H at 1.74 Å and 1 P at 2.01 Å, where O had 1 H at 1.02 Å and 1 P at 1.58 Å, and lies 0.5 Å off the site. At a charge of +1, with one unpaired electron and 73% of the atoms' spin on one S, it has 1 H at 2.03 Å and 1 P at 2.08 Å, where O had 1 H at 1.02 Å and 1 P at 1.58 Å, and lies 0.5 Å off the site, and one H atom has moved 0.9 Å away from the defect's site. At a charge of −2, it has 1 H at 1.36 Å, where O had 1 H at 1.02 Å and 1 P at 1.58 Å (of which 1 P is now 2.25 Å away), and lies 0.6 Å off the site, and 2 O atoms have moved 1.0 to 1.3 Å off their sites.", "Formation energy, not settled: 1.11 eV with the Fermi level in mid-gap (−0.38 eV at the valence-band top and −1.91 eV at the conduction-band bottom), under the conditions of growth that favour the defect most, with chemical potentials, counted from the elements at 0 K, of 0.00 eV for S and −2.04 eV for O, in equilibrium with H₂ gas at 1000 K and 1 bar, elemental S, solid KPO₃ from the Materials Project and solid KH₂PO₄ from the Materials Project. Where the energy is below zero, the defect would form until it had moved the Fermi level. These energies put the crystal 14 meV per atom above its competing phases of other formulas, which is within the functional's error, so it is taken as level with them, which narrows the chemical potentials' range or fixes them.", "At a charge of +1 the defect can capture an electron from the conduction-band bottom, which frees 5.62 eV. Its luminescence isn't settled, since its levels aren't, so these numbers are only for information. The atoms then move, by 3.9 amu^½ Å in mass-weighted distance, and give 1.27 eV to phonons, so the emission peaks at 4.35 eV. Of that relaxation, 0.44 eV is the correction for the cell's size, mostly for the ions' polarisation beyond it. The motion and its forces are only those within the cell. By the forces that set off that motion, the phonons' mean energy is 108 meV, and so the Huang–Rhys factor is 12. That makes the band 0.87 eV wide at half its height in the cold, and 0.89 eV at 300 K. The two states' parabolas cross 3.7 eV up, which is the classical barrier to capture without light. Any error in HSE06's gap passes into these energies.", "At a charge of +1 at least one starting structure didn't settle, or rearranged the whole cell, and is left out."], "on_the_method": {"known_error": "This sort of defect wasn't checked systematically, but donors' levels deeper than 0.1 eV were 0.4 eV from measured ones on average, and anion vacancies' 0.6 eV; formation energies were 0.5 eV off for Schottky and Frenkel pairs, nearly all in halides, and a like calculation of neutral oxygen vacancies was 0.8 eV off."}}, "run_times": {"this_property": ["Our DFT code, r²SCAN single point (58 atoms, 24 k-points): 20 s on 16 vCPUs (Intel Xeon).", "Our DFT code, HSE06 single point with band energies (58 atoms, 12 k-points, bands at 1 k-point): 8.8 min on 32 vCPUs (Intel Xeon).", "Our DFT code, r²SCAN single point with band energies (58 atoms, 30 k-points, bands at 4 k-points): 28 s on 16 vCPUs (Intel Xeon).", "Our DFT code, r²SCAN DFPT Γ-point phonons, permittivity and Born charges with their ground state (58 atoms, 24 k-points, further k-points of its own for the field's response): 7.4 min on 16 vCPUs (Intel Xeon).", "pydefect, finite-size charge corrections, 17 runs: 2 to 4 s each on 4 vCPUs, summing to 39 s.", "Its runs, timed or not, include those on the perfect crystal, and any on an element, but not those behind its hull of competing phases."]}}